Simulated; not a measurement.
{"formula": "FeF2", "space_group": "P4_2/mnm", "property": "the elastic constants, and the bulk, shear and Young's moduli", "method": {"name": "small strains, starting from the crystal as relaxed in BEEF-vdW", "program": "VASP 6.6.1", "run_in": "BEEF-vdW", "as_run": ["VASP strained the relaxed crystal, in BEEF-vdW."], "in_general": "The cell is strained slightly along each independent direction, its atoms are relaxed, and the elastic constants are read from the stresses, in the ground state's own method and magnetic order. The moduli are Hill's means for a dense polycrystal at 0 K. They say how a perfect crystal gives at first, and nothing of when it yields or breaks. Our DFT code, VASP or ABINIT gives the forces and stresses, and our own scripts fit the constants to them. Outside our DFT code they also relax the atoms, and they correct VASP's stress for its cutoff."}, "notes": ["VASP strained the relaxed crystal, in BEEF-vdW."], "values": {"bulk_modulus_in_GPa": 88, "shear_modulus_in_GPa": 32, "Young's_modulus_in_GPa": 85}, "structure": {"cell": {"a": 4.782, "c": 3.393}, "sites": [["Fe", "2a", 0, 0, 0], ["F", "4f", 0.2981, 0.2981, 0]], "relaxed_in": "BEEF-vdW", "starting_structure": "a measured one from the Crystallography Open Database"}, "notes_on_the_results": {"notes": ["Elastic constants in GPa (atoms relaxed under strains of about 1%, x along a and y in the plane of a and b): C₁₁ = 108, C₁₂ = 78.0, C₁₃ = 70.5, C₃₃ = 140, C₄₄ = 31.9, C₆₆ = 66.0.", "A polycrystal, by Hill's mean: bulk modulus 87.8 GPa, shear modulus 31.6 GPa, Young's modulus 84.7 GPa, Poisson's ratio 0.34."]}, "run_times": {"this_calculation": ["The learned potential PET-OMat, finite-difference Hessian to precondition DFT's relaxation, 5 runs (6 atoms): 8 to 9 s each on 4 vCPUs (AMD EPYC), summing to 43 s.", "VASP, BEEF-vdW relaxation in a fixed cell for the elastic constants, 5 runs (6 atoms, 648 k-points, spin-polarised): from 2.5 min (2 steps) to 12 min (3 steps) on 16 vCPUs, summing to 32 min.", "Together these used 8.7 vCPU-hours."]}}